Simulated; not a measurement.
{"material": "amorphous Sb₂₂Ge₂₀Se₄₃S₁₅", "family": "selector and phase-change alloys", "design": {"base": "Se", "second": "Ge", "second_percent": 20, "third": "S", "third_percent": 15, "fourth": "Sb", "fourth_percent": 22}, "nominal_atomic_percent": {"Ge": 20.0, "S": 15.0, "Sb": 22.0, "Se": 43.0}, "method": "One cell of this glass, which learned potentials quenched from the melt and DFT then relaxed. One cell's values scatter about the glass's. The melts were cooled under a load, which was chosen to bring six trial glasses near their measured densities. So fast a quench leaves more disorder than a real glass has, and the composition may really crystallise or unmix. VASP then calculated the cells in r²SCAN+rVV10 at one k-point, without spin. A cell counts as relaxed if no force is over 0.15 eV/Å. A learned potential proposes how the ions follow a strain or a field, and directions in which it slides are pinned. That can leave one cell's modulus a fifth too high. The moduli are Voigt's averages, an upper bound. Neighbours are counted within 0.4 Å of the sum of their covalent radii but not across four-membered rings, and their means are over the atoms. The mean bond length averages each kind of bond's median. The formation energy is from the elements' crystals and molecules, whose runs had their own cutoff and k-meshes, with no correction. The electrons' responses are plain r²SCAN's. The spectrum is of independent electrons on a finer mesh, with the empty bands raised by HSE06's shift. Tauc's line is fitted where α is 100,000 to 400,000 per cm. The index is at 1550 nm, from that spectrum alone. The index leaves out the defects' absorption, below the Tauc gap or under 0.25 eV in r²SCAN. A nearly gapless cell's index can be a fifth from the others'.", "check_against_measurements": {"summary": "Against measurements on chalcogenide films and glasses, this method's mean error, and its root-mean-square error in a change, were: density 3% low and 4% (32 cases, and 1 with no value); Young's modulus 14% low and 20% (32 cases); index 7% high and 11% (18 cases); dielectric constant κ 4% high and 24% (8 cases, and 2 with no value); Tauc gap 22% low and 29% (27 cases). Over amorphous materials of all sorts, they were 1% high and 2% for 50 bond lengths, and 1% high and 13% for 53 coordination numbers. Between like materials the Tauc gap did no better than predicting no change. There were too few cases to judge dielectric constant κ. No formation energy or thermal conductivity was compared.", "properties": {"density": {"bar": "met", "least_change_taken_as_resolved": "10%"}, "Young's modulus": {"bar": "missed, with an error in a change of 20%, against a bar of 13% and 44% for predicting no change", "least_change_taken_as_resolved": "22%"}, "refractive index": {"bar": "missed, with an error in a change of 11%, against a bar of 3.5% and 22% for predicting no change", "least_change_taken_as_resolved": "13%"}, "mean bond length": {"bar": "missed, with an error in a change of 2.7% among films, against a bar of 2% and 22% for predicting no change", "least_change_taken_as_resolved": "4%"}, "mean coordination number": {"bar": "missed, with an error in a change of 13% (15% among films), against a bar of 10% and 69% for predicting no change", "least_change_taken_as_resolved": "17%"}}, "failed": {"Tauc gap, between like materials": "an error in a change of 29%, against a bar of 9% and 24% for predicting no change"}}, "atoms_in_the_cell": {"Ge": 20, "S": 15, "Sb": 22, "Se": 43}, "density_g_per_cm3": 4.678, "youngs_modulus_gpa": 24.486, "mean_coordination": 2.68, "mean_bond_length_angstrom": 2.51, "formation_energy_ev_per_atom": -0.182, "static_dielectric_constant": 19.277, "refractive_index": 3.09, "tauc_gap_ev": 1.262, "bulk_modulus_gpa": 18.411, "shear_modulus_gpa": 9.577, "electronic_dielectric_constant": 9.099, "hse06_gap_between_levels_at_gamma_ev": 1.031, "failures": [], "structure_from_the_learned_potential": {"cubic_cell_side_angstrom": 14.187, "positions_angstrom": {"Ge": [[11.618, 11.831, 6.457], [1.299, 12.731, 6.851], [6.537, 0.85, 6.114], [0.829, 11.762, 11.509], [2.239, 5.05, 8.57], [5.599, 1.021, 13.593], [11.556, 6.827, 13.834], [3.166, 2.406, 0.909], [3.623, 9.374, 9.811], [5.409, 7.4, 12.307], [6.732, 11.681, 7.529], [13.956, 13.219, 3.809], [6.123, 7.948, 5.049], [13.313, 0.656, 10.556], [8.33, 8.326, 13.893], [9.329, 12.3, 0.483], [12.37, 6.236, 9.511], [8.491, 2.96, 3.621], [9.141, 3.293, 9.925], [6.434, 4.562, 1.236]], "S": [[0.303, 10.432, 9.709], [10.733, 11.566, 4.283], [3.713, 11.676, 9.675], [6.113, 8.304, 0.066], [10.144, 5.051, 10.952], [7.635, 8.423, 3.483], [7.728, 2.013, 11.099], [0.012, 6.038, 3.244], [4.667, 0.312, 11.649], [11.565, 8.197, 8.264], [5.295, 13.701, 4.826], [7.976, 11.592, 5.568], [12.36, 13.114, 9.448], [2.369, 0.577, 7.29], [8.988, 8.767, 11.844]], "Sb": [[10.567, 0.101, 3.091], [5.431, 3.33, 8.899], [12.16, 10.202, 10.645], [4.855, 12.041, 11.86], [8.394, 6.767, 10.314], [6.955, 10.769, 3.347], [8.367, 1.167, 13.367], [12.95, 7.658, 6.217], [0.139, 0.273, 14.116], [10.058, 13.707, 8.719], [11.182, 5.291, 3.983], [0.781, 5.712, 0.909], [4.056, 5.842, 2.438], [9.305, 9.551, 6.738], [0.517, 8.522, 0.252], [12.862, 10.797, 3.291], [13.531, 3.125, 9.509], [4.115, 11.236, 6.798], [1.838, 7.402, 4.029], [3.197, 0.923, 5.045], [13.795, 3.016, 6.564], [1.658, 8.252, 11.25]], "Se": [[1.325, 13.99, 10.952], [13.078, 11.375, 12.792], [5.844, 8.998, 10.608], [7.125, 8.084, 7.16], [8.601, 12.881, 12.495], [12.544, 7.644, 11.642], [1.306, 2.534, 13.66], [4.499, 5.737, 8.615], [3.419, 8.867, 7.505], [12.225, 8.597, 1.009], [1.724, 4.498, 6.322], [8.764, 1.338, 5.407], [4.09, 0.219, 1.155], [3.236, 6.593, 12.607], [12.311, 1.171, 12.682], [9.335, 6.281, 0.365], [0.857, 6.983, 8.982], [8.166, 13.602, 2.104], [10.317, 2.626, 2.158], [8.638, 5.157, 4.439], [2.876, 3.57, 2.964], [2.632, 11.11, 12.971], [8.516, 10.795, 8.941], [10.765, 2.103, 8.695], [6.402, 2.583, 2.647], [13.802, 1.052, 2.506], [2.077, 12.682, 4.324], [6.754, 5.512, 11.859], [1.941, 3.332, 10.107], [11.861, 4.837, 6.535], [4.639, 9.855, 4.508], [11.546, 12.95, 1.025], [5.114, 5.849, 4.854], [9.131, 10.032, 1.222], [6.766, 14.009, 8.229], [7.77, 4.322, 8.269], [13.681, 10.277, 5.79], [1.629, 9.424, 2.418], [11.001, 7.861, 4.533], [5.171, 2.791, 6.275], [13.11, 13.813, 6.015], [12.751, 4.821, 14.062], [4.881, 3.431, 13.689]]}}, "structure_relaxed_by_dft": {"cubic_cell_side_angstrom": 14.166, "positions_angstrom": {"Ge": [[11.089, 12.213, 6.521], [1.649, 12.556, 6.747], [6.494, 0.834, 6.15], [0.518, 11.556, 11.506], [2.37, 5.036, 8.61], [5.576, 1.038, 13.4], [11.646, 6.661, 13.961], [3.199, 2.368, 0.818], [3.653, 9.43, 9.611], [5.505, 7.359, 12.154], [6.523, 11.484, 8.048], [13.658, 13.38, 3.849], [6.269, 8.092, 5.075], [13.185, 0.508, 10.379], [8.387, 8.236, 13.833], [9.158, 12.267, 0.312], [12.186, 5.973, 9.58], [8.423, 3.034, 3.69], [9.246, 3.25, 9.817], [6.508, 4.467, 1.178]], "S": [[0.079, 10.204, 9.721], [10.345, 11.735, 4.132], [3.686, 11.714, 9.601], [6.17, 8.242, 14.144], [10.195, 4.999, 10.951], [7.996, 8.462, 3.707], [7.751, 2.059, 10.969], [0.084, 5.764, 3.209], [4.534, 0.344, 11.526], [10.979, 7.839, 8.799], [5.189, 13.815, 4.76], [7.951, 11.582, 6.094], [12.168, 12.914, 9.475], [2.548, 0.457, 7.414], [9.06, 8.711, 11.791]], "Sb": [[10.349, 0.237, 2.885], [5.557, 3.424, 8.924], [11.881, 9.673, 10.712], [4.657, 12.031, 11.85], [8.549, 6.797, 10.129], [7.601, 10.893, 3.681], [8.324, 1.132, 13.267], [13.328, 7.929, 6.186], [0.018, 0.212, 14.018], [9.823, 13.575, 8.792], [11.317, 5.266, 4.077], [0.91, 5.602, 0.901], [4.284, 5.868, 2.206], [9.455, 9.624, 6.94], [0.539, 8.483, 0.423], [12.608, 10.928, 3.3], [13.6, 3.01, 9.484], [4.23, 11.341, 6.458], [1.475, 7.363, 4.391], [3.181, 1.162, 5.207], [13.887, 3.009, 6.54], [1.762, 8.266, 11.139]], "Se": [[1.153, 13.749, 10.914], [12.896, 11.123, 12.909], [5.847, 9.09, 10.54], [7.048, 8.245, 7.3], [8.485, 12.848, 12.288], [12.725, 7.249, 11.824], [1.283, 2.445, 13.601], [4.603, 5.806, 8.515], [3.329, 9.0, 7.313], [12.24, 8.422, 1.177], [1.872, 4.45, 6.346], [8.719, 1.295, 5.389], [4.193, 0.199, 1.05], [3.337, 6.535, 12.426], [12.281, 1.24, 12.51], [9.377, 6.188, 0.361], [0.953, 6.899, 8.978], [7.933, 13.703, 1.79], [10.074, 2.766, 2.012], [8.76, 5.174, 4.605], [2.973, 3.653, 2.812], [2.441, 10.988, 12.883], [9.242, 10.852, 9.228], [10.869, 2.082, 8.636], [6.299, 2.636, 2.813], [13.518, 1.104, 2.36], [1.848, 12.965, 4.219], [6.864, 5.501, 11.734], [2.079, 3.236, 10.059], [12.114, 4.935, 6.589], [4.925, 10.017, 4.262], [11.324, 13.063, 0.837], [5.233, 6.001, 4.693], [9.232, 10.001, 1.074], [6.612, 14.028, 8.274], [7.893, 4.333, 8.169], [13.527, 10.527, 5.724], [1.353, 9.394, 2.683], [11.286, 7.832, 4.593], [5.263, 2.89, 6.297], [12.581, 14.115, 5.859], [12.78, 4.62, 0.131], [4.885, 3.422, 13.579]]}}, "run_times": ["melt and quench on a learned NEP in LAMMPS, and an anneal on PET-MAD-S 1.6, 6 runs (100 atoms): 791 to 1,068 s each on 4 vCPUs (AMD EPYC, Intel Xeon).", "r²SCAN+rVV10 relaxation in VASP, 6 runs (100 atoms): 1,193 to 2,585 s each on 16 vCPUs (AMD EPYC, Intel Xeon).", "r²SCAN response to a field in VASP, 4 runs (100 atoms): 2,401 to 3,503 s each on 16 vCPUs (AMD EPYC, Intel Xeon).", "r²SCAN+rVV10 force constants in VASP, 4 runs (100 atoms): 684 to 1,154 s each on 16 vCPUs (AMD EPYC, Intel Xeon).", "r²SCAN+rVV10 elastic constants in VASP, 6 runs (100 atoms): 849 to 2,577 s each on 16 vCPUs (AMD EPYC).", "HSE06 levels in VASP, 4 runs (100 atoms): 233 to 244 s each on 16 vCPUs (AMD EPYC, Intel Xeon).", "r²SCAN optical spectrum in VASP, 4 runs (100 atoms): 527 to 1,073 s each on 16 vCPUs (AMD EPYC, Intel Xeon)."]}